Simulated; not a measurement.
{"formula": "Ga2O3", "space_group": "Ia-3", "property": "electric field gradients and quadrupole couplings", "method": {"name": "r²SCAN", "program": "dft", "known_error": "In our tests on 74 crystals, 83 quadrupole couplings of various elements lay typically 10% from the measured ones, and within 25% four times in five, though small ones can be far off."}, "notes": ["The gradients are for atoms at rest. Vzz is the tensor's principal value of largest size. A coupling is the size of eQVzz/h, for the isotope's tabulated quadrupole moment Q (Stone, IAEA, INDC(NDS)-0833, 2021). A site's number counts its element's sites in the structure's order.", "The remaining notes are on the crystal's structure and ground state.", "The gap in r²SCAN is typically 20 to 30% too narrow, by our tests."], "caution": "The crystal's structure or ground state is in some doubt; see the notes after the results.", "structure": {"cell": {"a": 9.264}, "sites": [["Ga", "8a", 0, 0, 0], ["Ga", "24d", 0.286, 0, 0.25], ["O", "48e", 0.0919, 0.1394, 0.6349]], "relaxed_in": "r²SCAN", "starting_structure": "a calculated one from the Open Quantum Materials Database"}, "values": {"sites": {"Ga1": {"Vzz_1e21_V_per_m2": 3.15, "asymmetry": 0.0, "Vzz_axis": "along ⟨111⟩", "isotope": "69Ga", "quadrupole_coupling_size_MHz": 13.0, "highest_NQR_line_MHz": 6.51}, "Ga2": {"Vzz_1e21_V_per_m2": 5.52, "asymmetry": 0.54, "Vzz_axis": "at 89° to its shortest bond (to O)", "isotope": "69Ga", "quadrupole_coupling_size_MHz": 22.8, "highest_NQR_line_MHz": 12.0}, "O": {"Vzz_1e21_V_per_m2": -2.64, "asymmetry": 0.38, "isotope": "17O", "quadrupole_coupling_size_MHz": 1.63, "highest_NQR_line_MHz": 0.477}}}, "ground_state": {"method": "r²SCAN", "program": "dft", "energy_above_hull_meV_per_atom": 34, "magnetic_order": "none"}, "notes_on_the_results": {"notes": ["By Löwdin's projections, Ga1's p orbital along the axis of Vzz holds 0.41 electrons, and the two across it 0.43 each on average; Ga2's p orbital along the axis of Vzz holds 0.40 electrons, and the two across it 0.42 each on average. These counts move charge from anions to cations, so they compare only between sites with like neighbours, and to about 0.03 electron. In our tests an imbalance of under 0.2 electron followed the gradient poorly.", "The remaining notes are on the crystal's structure and ground state.", "The crystal lies 34 meV per atom above another structure of this formula, a measured one (COD 2004987) in space group C2/m."]}, "run_times": {"this_property": ["r²SCAN single point with electric field gradients (40 atoms, 5×5×5 k-mesh): 9 s on 16 vCPUs (AMD EPYC).", "r²SCAN single point (40 atoms, 5×5×5 k-mesh): 12 s on 16 vCPUs (AMD EPYC).", "Together these used 5.6 vCPU-minutes."]}}